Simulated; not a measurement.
{"step": "SiF4* → SiF3* + F*", "face": "NiSi(111)", "about": "Part of a network of reactions for the thermal atomic layer deposition of NiSi on itself. The slab was cut from the crystal at rev-vdW-DF2's lattice (a = 5.156, b = 3.364, c = 5.600 Å), and is 8.2 Å thick, with its lowest 57% of atoms held and Ni and Si outermost. In rev-vdW-DF2 it had the lowest surface energy, by only 1 to 3%, of 39 endings of 9 low-index faces that aren't polar, each in its smallest cell, at chemical potentials midway between those of the film's equilibria with its two neighbouring solids. In rev-vdW-DF2's tests of this slab with Cl, CO and an adatom, a finer k-mesh than the energies' moved an energy of adsorption by up to 0.01 eV (0.8%), a wider cell (where the site was the same) by 0.009 eV (0.7%), and more held layers by 0.03 eV (2.3%), where the percentages are of those energies' mean size.", "method": "Plane-wave PAW DFT in our DFT code. rev-vdW-DF2 made the structures and vibrations, from starts that learned potentials proposed, and r²SCAN+rVV10, optB88-vdW and RPBE are single points on those structures. optB88-vdW is close kin to rev-vdW-DF2, so their agreement shows little, and RPBE has no dispersion, so it binds large fragments too weakly. A star marks what is adsorbed. Each fragment is alone in its cell on a clean face, where a film that grows is crowded and rough. Energies are electronic, with no zero-point energy unless they say so. The slab is Ni42Si48, with its lowest 51 atoms held, in a cell of 1.16 nm² by 27.5 Å, with a dipole correction. Its k-mesh is 2×2 shifted for structures and 3×3 shifted for energies, which are extrapolated from a Gaussian smearing of 0.2 eV. Each energy had a search for lower electronic states. rev-vdW-DF2's also tested for a magnet, and the other methods have spin only where it found one. Wavenumbers are with the slab held still, so by the reduced mass the stretch of a bond to one of its atoms is too low, by up to about half where that atom is much the lighter. Reactants and products are each at their lowest found, and apart, from runs that aren't among those timed here. For a metal complex that any cycle doses, a whole silane, H2, O2, O3 and N2O, that is only among the forms in which it lands from the gas. Free molecules and solids were relaxed in rev-vdW-DF2 too, in cells and meshes of their own, and each method has one cutoff for them and the slab. Atoms count as bonded within 1.22 times the sum of their covalent radii plus 0.1 Å, and hollows of different stacking aren't told apart.", "search": "The learned potential PET-MAD began 18 scans and 40 guesses with the bonds half made, and refined the lowest, which it also tried at 24 other places. Another learned potential climbed from 32 copies of the lowest tops. DFT tried 4 of the lowest paths, and a lower one may exist. Moves between sites and conformers are taken to be faster than the step. One calculator jumped between all these structures, which is the likely cause of any warning on its trajectory's energy.", "known_errors": ["Against 15 barriers of small molecules on Ru, Rh, Ir and NiAl, derived from measurements (three are those of functionals that match molecular beams, one of them RPBE), the mean absolute error was 0.41 eV (46% of the mean size) in rev-vdW-DF2, 0.50 (55%) in r²SCAN+rVV10, 0.35 (39%) in optB88-vdW and 0.16 (18%) in RPBE. On average rev-vdW-DF2 put the 7 from the gas 0.56 eV (77%) too low, the 5 splittings on the surface 0.29 eV (31%) too low and the 3 recombinations 0.28 eV (22%) too high. In rev-vdW-DF2, 29 differences between them of over 0.2 eV (0.87 on average) were 58% off, and 86% had the right sign. So rev-vdW-DF2 missed our pass mark (0.2 eV and 25%, with differences under 50% off and 85% right in sign). RPBE met it. Trends between faces are barely tested. No measured case had a halogen, a precursor or a large ligand, or was on Mo or a silicide.", "A random 162 steps were searched again on PET-MAD alone, about three times as hard and from another seed. In rev-vdW-DF2 its top was over 0.1 eV lower (about 14% of a typical barrier) in 24, and that much higher in 11. Only 10 of the lower ones were converged saddles that lead to the products, and those were at most 0.5 eV lower.", "As a test of the program alone, VASP made r²SCAN+rVV10 single points on the same structures for 1099 steps of smaller fragments without spin. Its barriers differed from our DFT code's by a mean 0.004 eV (0.6% of their mean size), and by at most 0.03."], "outcome": "The top is a saddle that was converged on DFT's forces, with a negative curvature along its mode. DFT relaxations from its two sides gave the structures before and after it. Those could stop at 0.05 eV/Å, so either may be a shelf and no true minimum.", "top_above_the_reactants_eV": {"rev-vdW-DF2": 0.72, "r²SCAN+rVV10": 0.81, "optB88-vdW": 0.71, "RPBE": 0.93, "range": "0.22 eV, 28% of their mean size (0.10 eV without RPBE)"}, "top_above_the_free_molecule_eV": {"rev-vdW-DF2": 0.5, "r²SCAN+rVV10": 0.54, "optB88-vdW": 0.41, "RPBE": 1.02, "range": "0.61 eV, 99% of their mean size (0.13 eV without RPBE)", "signs": "agree"}, "reaction_energy_eV": {"rev-vdW-DF2": -1.06, "r²SCAN+rVV10": -1.19, "optB88-vdW": -1.06, "RPBE": -0.91, "range": "0.28 eV, 27% of their mean size (0.13 eV without RPBE)", "signs": "agree"}, "rates": {"about": "By transition-state theory, at kT/h over the highest in free energy of the top and the two sides, with no tunnelling, diffusion or count of equivalent paths. Where two fragments meet, a constant is per site, and is to be multiplied by both coverages. The adsorbate's atoms vibrate harmonically on a rigid slab, with imaginary modes and those under 50 cm⁻¹ raised to that, which understates the entropy of what is loosely bound.", "°C": [200, 300, 400], "forward": {"rev-vdW-DF2_zero_point_change_to_the_top_eV": -0.04, "rev-vdW-DF2_prefactor_over_the_top_at_300_°C_per_s": "4.2e+11", "log10_rate_constant_per_s": {"rev-vdW-DF2": [4.3, 5.6, 6.5], "r²SCAN+rVV10": [3.4, 4.9, 5.9], "optB88-vdW": [4.4, 5.7, 6.6], "RPBE": [2.1, 3.8, 4.9], "range": [2.3, 1.9, 1.7], "range_without_RPBE": [1.0, 0.8, 0.7]}}, "backward": {"rev-vdW-DF2_zero_point_change_to_the_top_eV": -0.01, "rev-vdW-DF2_prefactor_over_the_top_at_300_°C_per_s": "2.3e+12", "log10_rate_constant_per_s": {"rev-vdW-DF2": [-6.5, -3.2, -0.9], "r²SCAN+rVV10": [-8.8, -5.1, -2.5], "optB88-vdW": [-6.4, -3.1, -0.8], "RPBE": [-7.2, -3.8, -1.4], "range": [2.4, 2.0, 1.7], "range_without_RPBE": [2.4, 2.0, 1.7]}}, "from_the_gas": {"about": "Of an ideal gas that is trapped at every collision, and then either leaves or takes this step, on 15 sites a nm².", "collisions_per_site_and_s_at_10_Pa": [7900.0, 7200.0, 6600.0], "log10_chance_per_collision": {"rev-vdW-DF2": [-8.7, -7.6, -6.8], "r²SCAN+rVV10": [-9.1, -7.9, -7.1], "optB88-vdW": [-7.7, -6.8, -6.1], "RPBE": [-14.2, -12.1, -10.7], "range": [6.5, 5.3, 4.6], "range_without_RPBE": [1.4, 1.1, 1.0]}}}, "in_rev-vdW-DF2": {"apart": {"SiF4*": "no bond to the slab", "F*": "F to 1 Si", "SiF3*": "Si to 1 Si"}, "along_the_path": {"before": {"eV_against_the_top_on_the_structures_mesh": -0.7, "parting_Si2–F4_Å": 1.57, "bonded": "no bond to the slab"}, "top": {"eV_against_the_top_on_the_structures_mesh": 0.0, "parting_Si2–F4_Å": 1.7, "bonded": "Si to 1 Si"}, "after": {"eV_against_the_top_on_the_structures_mesh": -1.1, "parting_Si2–F4_Å": 2.94, "bonded": "Si to 1 Si; F to 1 Si"}}, "at_the_top": {"bonds_to_the_slab_Å": {"Si2–Si(s)": [2.54]}, "own_bonds_Å": {"F1–Si2": 1.6, "Si2–F3": 1.64, "Si2–F4": 1.7, "Si2–F5": 1.61}, "bader_charge_e": -0.4, "bader_charges_e": {"F1": -0.83, "Si2": 3.0, "F3": -0.85, "F4": -0.86, "F5": -0.85}, "work_function_eV": {"clean": 4.92, "with_it": 6.02}, "largest_move_of_a_slab_atom_Å": 0.11, "wavenumbers_cm-1": "81i 22 27 48 92 146 209 302 324 343 415 538 763 796 889", "structure_Å": "F1 0.00 0.00 3.96; Si2 0.27 0.67 2.53; F3 1.90 0.69 2.69; F4 -1.20 0.05 1.93; F5 -0.11 2.23 2.58; Si(s) 0.93 0.43 0.09"}}, "notes": ["SiF4* is taken as it lands from the gas, with no full bond from its Si to the slab. A form with one may be much lower, and may be the one in which it lands on another face."], "run_times": ["a search for a fragment's poses with the learned potential PET-MAD (95 atoms): 832 s on 16 vCPUs (AMD EPYC).", "a search for a step's saddles with the learned potential PET-MAD (95 atoms): 2,549 s on 16 vCPUs (AMD EPYC).", "rev-vdW-DF2 search for a saddle and its ends in our DFT code, with the learned potential PET-MAD choosing the steps, 2 runs (95 atoms): 719 to 1,792 s each on 16 vCPUs (AMD EPYC, Intel Xeon).", "rev-vdW-DF2 relaxation of a slab in our DFT code (90 atoms): 40 s on 16 vCPUs (AMD EPYC).", "rev-vdW-DF2 single point on a slab in our DFT code, with a search for lower electronic states, 3 runs (90 to 95 atoms): 25 to 528 s each on 16 vCPUs (AMD EPYC).", "r²SCAN+rVV10 single point on a slab in our DFT code, with a search for lower electronic states, 2 runs (90 to 95 atoms): 171 to 284 s each on 16 vCPUs (AMD EPYC).", "optB88-vdW single point on a slab in our DFT code, with a search for lower electronic states, 2 runs (90 to 95 atoms): 38 to 63 s each on 16 vCPUs (AMD EPYC).", "RPBE single point on a slab in our DFT code, with a search for lower electronic states, 2 runs (90 to 95 atoms): 40 to 59 s each on 16 vCPUs (AMD EPYC).", "searches for saddles and their ends with a learned potential, and not DFT (95 atoms): 25 s on one shared H100.", "rev-vdW-DF2 force constants of an adsorbate by finite differences in our DFT code (95 atoms): 846 s on 16 vCPUs (AMD EPYC)."]}